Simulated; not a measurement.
{"formula": "CsKGeBr4", "space_group": "I4mm", "property": "relaxed structure and formation energy", "method": {"name": "r²SCAN+rVV10", "program": "dft"}, "notes": ["A learned potential took the relaxation's first steps, and DFT finished it. No distortion of lower symmetry was looked for, except any that an order of spins or orbitals brings, so the crystal may be unstable against one.", "The hull is built from a list of measured and predicted phases of these elements, in the same method. Most of those were relaxed by a learned potential and then loosely by DFT, which in a few left the potential's cell as it was.", "A label such as Br1 counts that element's sites, in the structure's order.", "The formation energy is relative to bcc Cs, bcc K, diamond Ge and solid Br₂.", "Our list of phases has no other structure of this formula, so none was compared.", "The gap of a halide in r²SCAN+rVV10 is typically 25 to 35% too narrow, by our tests."], "structure": {"cell": {"a": 5.424, "c": 17.201}, "sites": [["Cs", "2a", 0, 0, 0], ["K", "2a", 0, 0, 0.2795], ["Ge", "2a", 0, 0, 0.6447], ["Br", "2a", 0, 0, 0.4703], ["Br", "2a", 0, 0, 0.7989], ["Br", "4b", 0, 0.5, 0.1475]], "relaxed_in": "r²SCAN+rVV10", "before_relaxation": {"source": "a calculated one from the Alexandria database", "space_group": "I4mm", "cell": {"a": 5.556, "c": 17.512}, "sites": [["Cs", "2a", 0, 0, 0], ["K", "2a", 0, 0, 0.2814], ["Ge", "2a", 0, 0, 0.6447], ["Br", "2a", 0, 0, 0.4732], ["Br", "2a", 0, 0, 0.7985], ["Br", "4b", 0, 0.5, 0.1483]]}}, "values": {"formation_energy_eV_per_atom": -1.4, "energy_above_hull_meV_per_atom": 50, "cohesive_energy_eV_per_atom": 3.07, "band_gap_eV": 1.3, "gap_is_direct": true, "least_direct_gap_eV": 1.3, "density_g_per_cm3": 3.7, "volume_Å3_per_atom": 36.14, "magnetic_order": "none", "dimensions_of_bonding": 3, "is_polar": true, "nearest_neighbours_Å": {"Ge–Br": 2.65, "K–Br": 3.28, "Cs–Br": 3.46}, "neighbours": {"Cs": "9 Br (1 at 3.46, 4 at 3.71 and 4 at 3.87 Å)", "K": "9 Br (1 at 3.28, 4 at 3.54 and 4 at 3.85 Å)", "Ge": "6 Br (1 at 2.65, 4 at 2.71 and 1 at 3.00 Å)", "Br1": "1 Ge at 3.00 Å, 1 K at 3.28 Å and 4 Cs at 3.87 Å", "Br2": "1 Ge at 2.65 Å, 1 Cs at 3.46 Å and 4 K at 3.85 Å", "Br3": "2 Ge at 2.71 Å (178° apart), 2 K at 3.54 Å and 2 Cs at 3.71 Å"}, "lowest_mixture_of_other_formulas": [{"formula": "CsGeBr3", "space_group": "R3m", "share_of_atoms": 0.714, "formation_energy_eV_per_atom": -1.239, "structure_is_from": "the Materials Project"}, {"formula": "KBr", "space_group": "Fm-3m", "share_of_atoms": 0.286, "formation_energy_eV_per_atom": -1.979, "structure_is_from": "the Materials Project"}], "energy_above_that_mixture_meV_per_atom": 50}, "notes_on_the_results": {"notes": ["Through its 6 Br, Ge shares corners with 4 Ge (Ge–Br–Ge 178°). That count leaves out Cs and K.", "No moments survive from a start with parallel spins.", "The band gap is direct, at the zone-boundary point k = (0.5, 0.5, 0). Here k is in the reciprocal axes of the conventional cell."], "on_the_method": {"known_error": "On compounds with a large volume per atom in our tests, it missed measured formation enthalpies by 0.06 eV per atom and volumes by 1.7% on average. Its competing phases and elements may have used any of our builds. Put on one zero, their energies agreed within 0.13 meV per atom in nine of ten, but about one magnetic run in fifty ended in another state."}}, "run_times": {"relaxation_and_ground_state": ["The learned potential PET-MAD, first guess at the structure, which DFT may not use (7 atoms): 11 s on 4 vCPUs (Intel Xeon).", "r²SCAN+rVV10 single point (7 atoms, 36 k-points, spin-polarised): 15 s on 4 vCPUs (Intel Xeon).", "r²SCAN+rVV10 relaxation (7 atoms, 36 k-points, 8 steps): 11 s on 4 vCPUs (AMD EPYC).", "r²SCAN+rVV10 relaxation (7 atoms, 147 k-points, 5 steps): 11 s on 16 vCPUs (Intel Xeon).", "r²SCAN+rVV10 single point with band energies, 6 runs (7 atoms, 36 k-points): from 5 s (bands at 7 k-points) to 11 s (bands at 16 k-points) on 4 vCPUs, summing to 40 s.", "Together these used 8.1 vCPU-minutes."]}}